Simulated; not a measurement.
{"formula": "Ti3Ni2Pd2As4", "space_group": "Pm", "property": "band gap", "method": {"name": "HSE06, without phonons or spin–orbit coupling", "program": "dft", "known_error": "In our tests HSE06 closed several narrow gaps, of up to 0.3 eV, and an optical one of 0.75 eV. A zero can also be false where the real crystal has a lower symmetry."}, "structure": {"cell": {"a": 6.272, "b": 3.721, "c": 7.379, "beta": 91.67}, "sites": [["Ti", "1a", 0, 0, 0], ["Ti", "1a", 0.4968, 0, 0.118], ["Ti", "1b", 0.5725, 0.5, 0.4925], ["Ni", "1b", 0.1824, 0.5, 0.2461], ["Ni", "1b", 0.6674, 0.5, 0.8666], ["Pd", "1a", 0.3982, 0, 0.7414], ["Pd", "1a", 0.8904, 0, 0.3821], ["As", "1a", 0.2907, 0, 0.4165], ["As", "1a", 0.8032, 0, 0.7027], ["As", "1b", 0.2736, 0.5, 0.9383], ["As", "1b", 0.785, 0.5, 0.1718]], "relaxed_in": "r²SCAN", "starting_structure": "a calculated one from the Open Quantum Materials Database"}, "values": {"band_gap_eV": 0.0}, "ground_state": {"method": "r²SCAN", "program": "dft", "energy_above_hull_meV_per_atom": 13, "band_gap_eV": 0.0, "magnetic_order": "none"}, "notes_on_the_results": {"notes": ["The valence and conduction bands overlap, by at least 0.51 eV.", "The remaining notes are on the crystal's structure and ground state.", "The crystal lies 13 meV per atom above another structure of this formula, one from OQMD in space group Pm too but with its atoms arranged differently."]}, "run_times": {"this_property": ["HSE06 single point with band energies (11 atoms, 105 k-points, bands at 16 k-points): 42 s on 16 vCPUs (AMD EPYC)."]}}